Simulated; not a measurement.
{"series": "RuCp(CO)* (Cp is cyclopentadienyl, C5H5), on the clean faces of conductors", "what_changes": "the face", "about": "These values are gathered from the members' own records, and the series may have further members that aren't given here. A pair of members is compared in the methods that have both. The methods disagree on it if two put it in opposite orders, each by more than any stated margin, and it's otherwise too close to tell if one is within that margin. Signs are counted likewise. A percentage is null where the mean size is within the margin. Agreement between methods doesn't show that they're right.", "quantities": [{"quantity": "the energy of Ru(solid) + 6 CH4(g) + H2O(g) → RuCp(CO)* + 10.5 H2(g), in eV", "methods_and_checks": ["Plane-wave PAW DFT. rev-vdW-DF2 made the structures and vibrations, from starts that learned potentials proposed, and r²SCAN+rVV10, optB88-vdW and RPBE are single points on those structures. optB88-vdW is close kin to rev-vdW-DF2, so their agreement shows little, and RPBE has no dispersion, so it binds large fragments too weakly. A star marks what is adsorbed. Each fragment is alone in its cell on a clean face, where a film that grows is crowded and rough. Energies are electronic, with no zero-point energy unless they say so. Against 9 binding energies of H, O and small molecules on Ru, Rh and Ir, derived from measurements, the mean absolute error was 0.33 eV (29% of the mean size) in rev-vdW-DF2, 0.49 (43%) in r²SCAN+rVV10, 0.33 (29%) in optB88-vdW and 0.29 (25%) in RPBE. In rev-vdW-DF2, all of them were too strong. RPBE's error is mostly that of NH₃ and two alkanes, which it binds too weakly or not at all. In rev-vdW-DF2, 7 differences between them of over 0.2 eV (0.61 on average) were 25% off, and 100% had the right sign. So rev-vdW-DF2 missed our pass mark (0.2 eV and 25%, with differences under 50% off and 85% right in sign). Trends between faces are barely tested. No measured case had a halogen, a precursor or a large ligand, or was on Mo or a compound. In all 26 whole reactions that were checked against tabulated enthalpies (of metal halides, carbonyls and RuO₄), all four methods put the way from the gaseous precursor to the film too far uphill, by a mean 1.6 to 1.9 eV a molecule (47% to 57% of the mean size). Their spread doesn't show this error, and how it's shared among the steps is unknown."], "members": [{"member": "Ru(0001)", "rev-vdW-DF2": 5.71, "r²SCAN+rVV10": 6.34, "optB88-vdW": 5.65, "RPBE": 7.52}, {"member": "Ru(10-11)", "rev-vdW-DF2": 4.88, "r²SCAN+rVV10": 5.45, "optB88-vdW": 4.87, "RPBE": 6.79}, {"member": "Ru(10-15)", "note": "It has a ring that lies on the slab, and holds its Ru by only one carbon, so it's well on the way to splitting.", "rev-vdW-DF2": 4.2, "r²SCAN+rVV10": 4.76, "optB88-vdW": 4.2, "RPBE": 6.35}], "agreement": {"margin": 0.05, "all methods but RPBE": {"on_each_member's_sign": {"agree": 3, "disagree": 0}, "on_each_pair's_order": {"agree": 3, "disagree": 0}}, "all methods": {"on_each_member's_sign": {"agree": 3, "disagree": 0}, "on_each_pair's_order": {"agree": 3, "disagree": 0}}, "r²SCAN+rVV10 against rev-vdW-DF2": {"on_each_member's_sign": {"agree": 3, "disagree": 0}, "on_each_pair's_order": {"agree": 3, "disagree": 0}, "mean_difference": 0.587, "mean_absolute_difference_as_percent_of_the_mean_size": 11.9, "mean_absolute_difference_in_changes_between_members_as_percent_of_their_mean_size": 4.6}, "optB88-vdW against rev-vdW-DF2": {"on_each_member's_sign": {"agree": 3, "disagree": 0}, "on_each_pair's_order": {"agree": 3, "disagree": 0}, "mean_difference": -0.0233, "mean_absolute_difference_as_percent_of_the_mean_size": 0.5, "mean_absolute_difference_in_changes_between_members_as_percent_of_their_mean_size": 4.0}, "RPBE against rev-vdW-DF2": {"on_each_member's_sign": {"agree": 3, "disagree": 0}, "on_each_pair's_order": {"agree": 3, "disagree": 0}, "mean_difference": 1.96, "mean_absolute_difference_as_percent_of_the_mean_size": 39.7, "mean_absolute_difference_in_changes_between_members_as_percent_of_their_mean_size": 22.5}}}]}